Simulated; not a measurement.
{"formula": "V2WO8", "space_group": "Cm", "property": "point defect", "of": {"defect": "interstitial V"}, "method": {"name": "DD-RSH-CAM supercell at one k-point, with the atoms held where r²SCAN left them after a search in PBEsol, and corrected for its size", "program": "Our DFT code for the hybrid's energies, with VASP 6.6.1 for the search and the defect's orbitals, our DFT code for the band gap and the permittivities, and pydefect 0.10.1 for the correction", "known_error": "This sort of defect wasn't checked systematically, but donors' levels deeper than 0.1 eV were 0.4 eV from measured ones on average, and anion vacancies' 0.2 eV. Those checks against measurement, and any on this hybrid's levels in the notes, took its energies from VASP, and weren't repeated with our DFT code's, which are used here."}, "notes": ["Charges from +5 to +1 were calculated, in a supercell of 99 atoms whose images lie 11.0 Å apart. There, at one mean-value k-point, away from Γ, VASP relaxed 15 defect structures with PBEsol, and then, with r²SCAN, the best at each charge that the defect held. A relaxation stops, often at its first step in the second functional, once it is predicted to gain under 4 meV more in the first or 8 meV in the second, and that gain is counted. One that runs out of steps may have up to 50 meV left. The size correction (after Kumagai and Oba) uses a static permittivity of 6 to 127 by axis.", "Only its likeliest places were calculated, so a lower one may have been missed. Only the nearest neighbours are listed, so longer bonds may be left out.", "The remaining notes are on the crystal's structure and ground state.", "The gap in r²SCAN is typically 20 to 30% too narrow, by our tests."], "caution": "Some of these results are doubtful; see the notes after them.", "structure": {"cell": {"a": 18.967, "b": 3.665, "c": 4.107, "beta": 90.12}, "sites": [["V", "2a", 0, 0, 0], ["V", "2a", 0.3792, 0, 0.2066], ["W", "2a", 0.1899, 0, 0.0252], ["O", "2a", 0.0007, 0, 0.6158], ["O", "2a", 0.0908, 0, 0.0978], ["O", "2a", 0.1898, 0, 0.6052], ["O", "2a", 0.2884, 0, 0.1023], ["O", "2a", 0.3777, 0, 0.5907], ["O", "2a", 0.4806, 0, 0.0955], ["O", "2a", 0.6894, 0, 0.1147], ["O", "2a", 0.8981, 0, 0.112]], "relaxed_in": "r²SCAN", "starting_structure": "a calculated one from the Alexandria database"}, "values": {"host_band_gap_eV": 3.74, "stable_charges": null, "transition_levels": [{"charges": "+5/+4", "above_valence_band_eV": 1.41, "below_conduction_band_eV": 2.33}, {"charges": "+4/+3", "above_valence_band_eV": null, "below_conduction_band_eV": null}, {"charges": "+3/+2", "above_valence_band_eV": null, "below_conduction_band_eV": null}, {"charges": "+2/+1", "above_valence_band_eV": null, "below_conduction_band_eV": null}, {"charges": "+1/0", "above_valence_band_eV": null, "below_conduction_band_eV": null}]}, "ground_state": {"method": "r²SCAN", "program": "our DFT code", "energy_above_hull_meV_per_atom": 25, "magnetic_order": "none"}, "notes_on_the_results": {"notes": ["VASP then ran DD-RSH-CAM on two of the defect's structures and on the perfect cell, with the atoms held. Those are the states that were stable in r²SCAN or might become so, with any other spin that lay lowest in PBEsol but that neither of the two could hold, and the hybrid hasn't tested any other charge. The valence-band top is the perfect cell's highest level, moved by r²SCAN's step from its k-point to the true top, and the gap of 3.7 eV is DD-RSH-CAM's by our DFT code. These values leave out spin–orbit coupling, which hardly changes the ground state's gap. DD-RSH-CAM's share of exact exchange falls from 100% at short range to 19% at long range, which is the inverse of the crystal's electronic permittivity, and is half way between at 0.4 Å. Where a band edge is made of d levels whose shell isn't full, DD-RSH-CAM's gap can be far too wide: by 1 to 3 eV in the monoxides from MnO to NiO (Liu et al., 2020, J. Phys.: Condens. Matter 32, 015502). In our tests it is 0.7 eV too wide in TiO₂, whose shell is empty, and in LiCoO₂, whose cobalt has no moment, it is 6.5 eV where HSE06 gives 4.2. Our DFT code then ran each of VASP's DD-RSH-CAM supercells again, with its own PAW files, starting from VASP's spins, and sought no other spin. The hybrid's energies and forces, the potentials for its size corrections and the perfect cell's levels are all our DFT code's. VASP's runs give only the shapes and heights of the defect's orbitals, which decide whether a state counts, and the atoms' shares of the spin.", "As the Fermi level rises through the gap, the defect's charge seems to go from +5 to +4, then +3, then +2, then +1, then 0. (+5/+4) lies 1.41 eV above the valence-band top and 2.33 eV below the conduction-band bottom. (+4/+3) isn't settled: at a charge of +3, a further electron may well be held like the one before it, but this method can't show by how much. (+3/+2) isn't settled: at a charge of +3, a further electron may well be held like the one before it, but this method can't show by how much. (+2/+1) isn't settled: at a charge of +2, a further electron may well be held like the one before it, but this method can't show by how much. (+1/0) isn't settled: at a charge of +1, a further electron may well be held like the one before it, but this method can't show by how much. It isn't known whether the defect can turn negative.", "Counting from the valence-band top, the study from r²SCAN's energies, in HSE06's gap of 2.7 eV, has (+5/+4) at 2.24 eV; (+4/+3) not settled; (+3/+2) not settled; (+2/+1) not settled; (+1/0) not settled. That puts (+5/+4) 0.42 eV below HSE06's conduction-band bottom. That study's energy at a charge of +4 isn't plain r²SCAN's, whose self-interaction tends to spread a carrier. The trapped electron's energy is taken from its orbital, as calculated in the same structure without that carrier. Not all of that study's levels are settled. That study's figures are by VASP.", "At a charge of +4, with one unpaired electron and 77% of the atoms' spin on one V, it has 4 O at 1.64 to 2.00 Å, and one O atom has moved 1.1 Å towards it. At a charge of +5, it has 4 O at 1.64 to 1.95 Å, and one O atom has moved 1.3 Å towards it.", "At a charge of +5, DD-RSH-CAM leaves a force of 5.2 eV/Å, net of any in the perfect cell, on an atom, so that state might gain up to some tenths of an eV by relaxing. With self-interaction taken out, the study in r²SCAN traps an electron 0.42 eV from the conduction-band bottom, at a charge of +4. Methods can differ by half an eV or more on such a carrier, even on one structure.", "Where V has a partly filled d or f shell, its levels are less sure, since its structures and spins come from semilocal functionals, and a hybrid too can misplace such a shell. At a charge of +5 the correction for the cell's size is 0.1 eV. It takes the charge as a point, and hasn't been tested here at so high a charge, so what rests on that state is less sure than usual."]}, "run_times": {"this_property": ["Our DFT code, r²SCAN DFPT permittivity and Born charges with their ground state (11 atoms, 100 k-points, further k-points of its own for the field's response): 15 s on 16 vCPUs (AMD EPYC).", "Our DFT code, RPA@r²SCAN dielectric matrix at one q-point with its ground state (11 atoms, 6 k-points, 1,281 empty bands, 150 eV screening cutoff): 37 s on 16 vCPUs (AMD EPYC).", "Our DFT code, DD-RSH-CAM single point (11 atoms, 64 k-points): 71 s on 16 vCPUs (AMD EPYC).", "Our DFT code, DD-RSH-CAM's screened stand-in single point with band energies (11 atoms, 64 k-points, bands at 5 k-points): 1.7 min on 16 vCPUs (AMD EPYC).", "Our DFT code, r²SCAN single point (11 atoms, 60 k-points): 7 s on 4 vCPUs (AMD EPYC).", "Our DFT code, HSE06 single point with band energies (11 atoms, 64 k-points, bands at 5 k-points): 89 s on 16 vCPUs (AMD EPYC).", "Our DFT code, r²SCAN single point with band energies (11 atoms, 189 k-points, bands at 4 k-points): 16 s on 4 vCPUs (AMD EPYC).", "Our DFT code, r²SCAN DFPT Γ-point phonons, permittivity and Born charges with their ground state (11 atoms, 100 k-points, further k-points of its own for the field's response): 35 s on 16 vCPUs (AMD EPYC).", "Our DFT code, r²SCAN DFPT Γ-point phonons with their ground state (11 atoms, 432 k-points): 59 s on 16 vCPUs (AMD EPYC).", "pydefect, finite-size charge corrections, 28 runs: 2 to 13 s each on 4 vCPUs, summing to 2.0 min.", "Our DFT code, DD-RSH-CAM single point of a supercell, 3 runs (1 k-point): from 5.0 min (100 atoms) to 16 min (100 atoms, spin-polarised) on 4 vCPUs (Intel Xeon), summing to 32 min.", "Its runs, timed or not, include those on the perfect crystal, and the semilocal search for the defect's structures."]}}